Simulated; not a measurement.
{"material": "amorphous Bi₅₆Ta₄₄ oxide", "nominal_atomic_percent": {"Bi": 19.05, "O": 65.99, "Ta": 14.97}, "how_its_cells_were_made": "The learned potential PET-MAD-S 1.6 cooled 6 melts of about 100 atoms (starting temperature 4200 to 4500 K) at 91 to 99 K/ps, with its pressure corrected to DFT's, to 45% of their starting temperature, and then to 300 K in a few ps. VASP, in r²SCAN+rVV10 without spin, then relaxed each glass's atoms and volume at 0 K. Springs kept the hot anions from pairing. So fast a quench leaves more disorder than a real glass has, and the composition may really crystallise or unmix.", "cell": "Number 2 of 6. One cell's values scatter about the glass's.", "atoms_in_the_cell": {"Bi": 19, "O": 66, "Ta": 15}, "structure": {"method": "A learned potential's quench, last relaxed in r²SCAN+rVV10 by our DFT code.", "cubic_cell_side_angstrom": 11.51, "positions_angstrom": {"Bi": [[6.68, 10.74, 6.43], [10.8, 3.22, 3.95], [7.01, 7.88, 8.66], [1.24, 7.17, 4.03], [8.29, 0.84, 3.42], [4.07, 10.08, 3.51], [11.04, 2.64, 0.22], [1.95, 5.33, 9.96], [0.71, 11.1, 2.73], [4.58, 3.82, 4.18], [3.68, 9.9, 7.57], [5.46, 1.28, 9.66], [5.08, 4.47, 7.81], [6.71, 7.9, 2.69], [10.97, 9.15, 10.51], [10.37, 6.28, 1.38], [5.14, 1.13, 1.54], [10.59, 6.0, 7.57], [7.42, 3.63, 1.48]], "O": [[9.68, 2.15, 2.47], [8.78, 5.0, 6.08], [0.95, 9.64, 0.59], [4.96, 8.07, 4.01], [10.07, 11.31, 8.17], [8.85, 2.49, 5.05], [1.37, 7.22, 10.86], [3.37, 5.13, 0.57], [2.19, 11.0, 4.56], [11.47, 8.9, 3.73], [2.43, 0.36, 7.28], [4.0, 7.49, 0.4], [5.67, 11.17, 11.06], [3.31, 9.68, 11.25], [9.39, 3.36, 8.09], [4.7, 5.4, 9.79], [9.54, 8.04, 5.66], [5.13, 8.74, 9.36], [5.42, 11.2, 8.09], [9.85, 10.78, 2.79], [9.75, 10.88, 11.15], [11.16, 1.66, 9.28], [5.87, 2.46, 0.13], [9.91, 7.91, 0.24], [2.6, 8.71, 2.66], [4.4, 5.47, 5.53], [8.01, 1.42, 7.3], [0.38, 3.68, 2.09], [7.07, 6.72, 4.69], [5.5, 9.5, 1.65], [0.69, 1.51, 4.01], [6.99, 4.9, 10.9], [3.46, 1.13, 10.73], [4.59, 10.54, 5.73], [0.33, 10.17, 7.09], [7.7, 0.51, 9.65], [3.26, 2.42, 5.26], [10.93, 6.0, 4.36], [6.21, 8.64, 6.74], [5.98, 6.29, 7.4], [9.68, 4.81, 11.3], [7.53, 0.4, 1.38], [3.42, 2.64, 2.05], [9.55, 10.55, 5.45], [5.83, 5.05, 1.75], [1.35, 11.04, 9.66], [6.21, 3.4, 5.93], [8.24, 9.63, 7.86], [3.58, 7.93, 6.38], [7.35, 9.33, 10.97], [6.26, 7.34, 11.46], [8.86, 5.96, 8.79], [8.79, 2.56, 10.41], [2.61, 4.91, 3.35], [0.78, 0.9, 0.64], [7.59, 9.53, 3.76], [0.07, 5.13, 9.14], [6.99, 3.79, 8.43], [0.44, 1.62, 6.62], [1.33, 3.85, 11.35], [1.1, 6.83, 1.88], [2.83, 11.32, 1.75], [9.15, 7.56, 3.02], [10.57, 8.06, 8.17], [8.72, 4.88, 3.2], [6.44, 2.34, 2.96]], "Ta": [[5.26, 9.08, 11.27], [9.24, 1.52, 8.81], [0.55, 0.31, 8.09], [2.31, 4.05, 1.73], [5.16, 7.22, 5.76], [2.22, 8.15, 0.82], [8.92, 6.16, 4.53], [1.96, 1.12, 5.49], [5.19, 5.77, 0.05], [9.97, 9.52, 7.05], [2.26, 11.42, 11.4], [8.46, 4.44, 9.85], [9.55, 9.3, 3.94], [7.98, 3.24, 6.53], [7.91, 11.04, 11.27]]}}, "density": {"method": "The volume that VASP's r²SCAN+rVV10 gave after the learned potential's quench.", "known_error": "It was 4% from the measured density (root mean square) in 45 oxide glasses and dense films.", "g_per_cm3": 8.43}, "thermal_conductivity": {"method": "Calculated by the harmonic theory of Allen and Feldman, in r²SCAN+rVV10 without spin, by our plane-wave PAW DFT code. That relaxed the cell's atoms again at its volume, to 0.003 eV/Å, and found its force constants by perturbation theory, at 500 eV and Γ. They were interpolated to 4×4×4 wavevectors, with the long-ranged forces of the Born charges. A mode's diffusivity sums its couplings to the others by the heat flux, and we gave that sum's delta function a Gaussian's standard deviation of 0.92 meV, which is four spacings of the lower half of the modes. The modes have Bose–Einstein statistics, and the structure is frozen at every temperature. Anharmonicity, the long free paths of sound waves, any electrons' heat and a film's interfaces are left out.", "known_error": "It usually reads low, and it failed its check on films. For about 55 bulk oxide glasses at room temperature, it gave a median 0.8 of the measured value, and 0.65 to 1.1 for eight in ten. About a quarter of those were measured as diffusivities, which we multiplied by our own heat capacities. For 19 oxide and nitride films the median was 0.8 too, but that range was 0.5 to 1.6, and it predicted the changes between one laboratory's films no better than assuming none. In–Zn and In–Ga–Zn oxides read 0.45 to 0.75, and no oxide of Hf or Zr could be checked. Other temperatures are nearly unchecked, and the cold values can be much lower still, as Si₃N₄'s was at 100 K.", "at_300_k_w_per_m_k": 0.595, "along_x_y_and_z_at_300_k_w_per_m_k": [0.584, 0.582, 0.62], "by_temperature_w_per_m_k": {"100 K": 0.308, "150 K": 0.415, "200 K": 0.495, "250 K": 0.553, "300 K": 0.595, "400 K": 0.648, "500 K": 0.677, "600 K": 0.695}}, "dielectric_response": {"method": "Perturbation theory in r²SCAN+rVV10 by our DFT code, on a shifted 2×2×2 mesh, with the ions' part from the harmonic modes at Γ. One soft mode can dominate that part in a cell.", "known_error": "These weren't themselves checked against measurements. In 356 oxide cells both constants were a median 2% above those of a method in VASP, whose static constant erred by about 25% against measured oxides. That one was 1.6 to 1.8 times too high for five of nine films with much La or Zr, and only 0.4 to 0.6 of the four highest measured constants, those of Nb₂O₅, SrTa₂O₆, LaLuO₃ and a bismuth borate.", "electronic_dielectric_constant": 4.9, "static_dielectric_constant": 29.1, "mean_born_charges_e": {"Bi": 4.34, "O": -2.62, "Ta": 6.01}}, "run_times": ["r²SCAN+rVV10 relaxation, perturbation theory with a field and Allen–Feldman sums in our DFT code (100 atoms): 670 s on 16 vCPUs (AMD EPYC)."]}